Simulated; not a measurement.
{"what": "The passage of one Mn atom through monolayer 1T-ZrS₂ with two S vacancies, one in each face and as close as they can be.", "series": ["Metals through monolayer 1T-ZrS₂ with two S vacancies, one in each face and as close as they can be (the metal changes)", "Mn through openings in monolayer 1T-ZrS₂ (the opening changes)", "Mn through sheets with two chalcogen vacancies, one in each face and as close as they can be (the sheet changes)"], "method": "Plane-wave PAW DFT in our DFT code, with a smooth cutoff about 480 eV, Gaussian smearing of 0.01 eV, a dipole correction and a search for lower electronic states at each minimum and top. Structures, and every value that names no other method, are from r²SCAN+rVV10 on Γ alone, at its own lattice constant. The values of HSE06+rVV10, rev-vdW-DF2, RPBE are single points at those structures, and not their own minima or saddles. HSE06's rVV10 has our DFT code's own fitted damping. RPBE has no dispersion. Each value under energies includes the change that r²SCAN+rVV10 gave on a Γ-centred 3×3 k-mesh. The periodic cell is neutral, with one guest, and the sheet free-standing, with no substrate, metal film or field. Energies are static, with no zero-point or thermal terms, and with collinear spin and no spin–orbit coupling.", "search": "The learned potential PET-MAD-S 1.6 proposed the structures: it dropped the atom on up to ten spots of each face (or of one, where they're alike) and put it at 16 random places in the sheet, all within 3.4 Å of the defect's middle, and relaxed 15 ways through, of which 1 had its minima relaxed in DFT. The minima and tops given here were then relaxed in r²SCAN+rVV10, with every atom free and the cell fixed, the tops by a climbing elastic band. The atom was also dropped into the widest channel, and straight over the potential's best landing, in r²SCAN+rVV10 itself. The path is the lowest over all those hops, which may be joined through copies by symmetry. Hops that looked far lower than the highest weren't climbed. No path was tried on which the atom stays behind in place of one of the sheet's, so a lower route may exist. The landings and the path were chosen on the coarser k-mesh. In choosing the deepest minimum, one more within 0.15 eV of the lowest was also compared on the finer one.", "lab_check": "The barriers are unchecked, as we found no measured one for a metal's passage through a known opening. Against related measurements, mostly on supported sheets or bulk crystals, r²SCAN+rVV10 missed two of our marks. Taking a top under the free atom's energy plus 0.3 eV as passable, it gave 4 of 5 reported outcomes (3 of them inferred with DFT's help), but not the only one that was blocked, Au at bilayer silica. For K on graphene it gave a binding 46% (0.46 eV) stronger, and a height just over 7% lower, than those on graphite, against marks of 25% and 7%. It met our marks on 6 bond lengths in graphene's holes (1.2% off on average; 4 are EXAFS fits of N-doped carbon powders) and on adatoms' sites and magnetism (5 of 6 right, but not Co's site).", "known_errors": "The search can miss a lower path or minimum. A second one, with other random starts and twice the effort, moved 5 of 58 random cases' barriers by over 0.1 eV: one down by 0.4 eV (53%), and four up by 8 to 14%. Another learned potential led DFT to a barrier over 0.1 eV lower in 2 of 27 (by 4 to 5%), and to such a deeper minimum in 1 of 28 (by 7% of its binding). Cells about twice as large moved 10 barriers by 0.05 eV on average (1.5% of their mean, but 45% of the smallest), and their binding energies by up to 7%, though the cases that depend most on the k-mesh weren't among them. In 4 cases VASP, on the same structures, differed by up to 0.02 eV in the barrier (at most 8%) and up to 0.13 eV in the binding energy (29% of that one).", "definitions": "A minimum counts if the guest has pulled none of the sheet's atoms from its place and lies within 4.2 Å of the defect's axis, or else only where no other was found. A landing is the lowest such one that an atom dropped from that side relaxed into, which can lie within the sheet, or at which the proposed paths stopped at over 1.9 Å from the middle on that side, if the way from there has the same top. A barrier is the path's top over that landing, so it leaves out the energy to get away again afterwards. The binding energy is the free atom's and the empty sheet's, less that of the deepest minimum that counts, which needn't lie on the path. A height is over the sheet's middle plane, as that lies about the atom. The solid metal is Mn started in its antiferromagnetic γ form, which in r²SCAN+rVV10 slides to bcc.", "empty_sheet": {"cell": "Zr16S30", "unstrained_lattice_constant_A": 3.678, "faces_are_alike": true, "widest_straight_channel_radius_to_the_nuclei_A": 2.24, "cell_moment_muB": {"r²SCAN+rVV10": 2.0, "HSE06+rVV10": 2.0, "rev-vdW-DF2": 2.0, "RPBE": 2.0}, "about_the_moments": "On the finer k-mesh r²SCAN+rVV10 gives the cell 2.22 μB, so these moments, and the splitting of any levels, come partly from the coarser one.", "highest_filled_and_lowest_empty_level_from_the_upper_vacuum_eV": {"r²SCAN+rVV10": [-5.22, -5.12], "HSE06+rVV10": [-5.25, -4.98]}, "about": "This is the lowest form that was found from starts near the plain cut. One whose atoms have hopped to other sites could be lower.", "largest_move_as_the_opening_relaxed_A": 0.41}, "free_atom_moment_muB": {"r²SCAN+rVV10": 5.0, "HSE06+rVV10": 5.0, "rev-vdW-DF2": 5.0, "RPBE": 5.0}, "energies": {"barrier_from_above_eV": {"r²SCAN+rVV10": 1.65, "HSE06+rVV10": 1.75, "rev-vdW-DF2": 1.24, "RPBE": 1.3}, "top_over_the_free_atom_eV": {"r²SCAN+rVV10": -1.28, "HSE06+rVV10": -0.71, "rev-vdW-DF2": -1.73, "RPBE": -1.15}, "deepest_minimum_over_the_solid_metal_eV": {"r²SCAN+rVV10": 0.53}, "top_over_the_solid_metal_eV": {"r²SCAN+rVV10": 2.18}, "deepest_minimum_over_an_adatom_on_the_perfect_sheet_eV": {"r²SCAN+rVV10": -0.12, "HSE06+rVV10": -0.14, "rev-vdW-DF2": -0.01, "RPBE": 0.04}, "top_over_an_adatom_on_the_perfect_sheet_eV": {"r²SCAN+rVV10": 1.53, "HSE06+rVV10": 1.62, "rev-vdW-DF2": 1.22, "RPBE": 1.33}}, "rates": {"about": "log₁₀ of the passages a second of an atom at the upper landing, by Arrhenius's law with an assumed, and not calculated, attempt frequency of 10¹³ per second. It leaves out getting away on the far side, and the atom's leaving by easier ways.", "at_100_C": {"r²SCAN+rVV10": -9.3, "HSE06+rVV10": -10.6, "rev-vdW-DF2": -3.7, "RPBE": -4.6, "spread_in_decades": 6.9}, "at_400_C": {"r²SCAN+rVV10": 0.6, "HSE06+rVV10": -0.1, "rev-vdW-DF2": 3.7, "RPBE": 3.3, "spread_in_decades": 3.8}}, "landing_from_above": {"height_A": 1.68, "nearest_neighbours_A": {"S": [2.32, 2.32], "Zr": [2.85, 2.85, 3.2]}, "guest_hirshfeld_moment_muB": 4.07, "guest_bader_charge_e": 0.22, "largest_move_of_a_sheet_atom_A": 0.12, "cell_moment_muB": {"r²SCAN+rVV10": 3.0, "HSE06+rVV10": 3.0, "rev-vdW-DF2": 3.0, "RPBE": 3.0}, "about_the_moments": "On the finer k-mesh r²SCAN+rVV10 gives the cell 3.21 μB, so these moments, and the splitting of any levels, come partly from the coarser one.", "highest_filled_and_lowest_empty_level_from_the_upper_vacuum_eV": {"r²SCAN+rVV10": [-5.04, -4.91], "HSE06+rVV10": [-5.07, -4.74]}}, "top_of_the_path": {"height_A": 0.02, "nearest_neighbours_A": {"S": [2.25, 2.27], "Zr": [2.69, 2.69, 3.29]}, "guest_hirshfeld_moment_muB": 3.37, "guest_bader_charge_e": 0.35, "largest_move_of_a_sheet_atom_A": 1.01, "cell_moment_muB": {"r²SCAN+rVV10": 3.0, "HSE06+rVV10": 3.0, "rev-vdW-DF2": 3.0, "RPBE": 3.0}, "highest_filled_and_lowest_empty_level_from_the_upper_vacuum_eV": {"r²SCAN+rVV10": [-5.17, -5.02], "HSE06+rVV10": [-5.26, -4.88]}, "energy_of_bending_the_sheet_alone_eV": 1.12}, "path": {"about": "From above to below, in r²SCAN+rVV10, without the finer mesh. Energies count from the landing from above, and the images' include the smearing's entropy.", "steps": [{"minimum_eV": 0.0, "height_A": 1.68, "nearest_neighbours_A": {"S": [2.32, 2.32], "Zr": [2.85, 2.85, 3.2]}}, {"hop": "climbed", "top_eV": 0.82, "images_height_A": [1.68, 1.76, 1.81, 1.9, 1.67, 1.27, 1.54, 1.66, 1.77], "images_eV": [0.0, 0.33, 0.78, 0.66, 0.82, 0.38, 0.23, 0.07, -0.01], "images_cell_moment_muB": [3.0, 3.0, 1.0, 1.0, 3.0, 1.0, 1.0, 1.0, 1.0], "its_dips_relaxed": [{"minimum_eV": 0.63, "height_A": 1.9, "nearest_neighbours_A": {"S": [2.27, 2.36], "Zr": [2.82, 2.98, 3.14]}}]}, {"minimum_eV": -0.01, "height_A": 1.77, "nearest_neighbours_A": {"S": [2.22, 2.26, 2.27], "Zr": [2.79, 2.83, 2.91]}}, {"hop": "climbed", "top_eV": 1.64, "images_height_A": [1.77, 1.52, 1.33, 0.02, -1.26, -1.43, -1.76, -1.34, -1.77], "images_eV": [-0.01, 0.32, 1.19, 1.64, 1.26, 0.51, 0.72, 0.39, -0.01], "images_cell_moment_muB": [1.0, 1.0, 1.0, 3.0, 1.0, 3.0, 3.0, 1.0, 1.0], "its_dips_relaxed": [{"minimum_eV": -0.01, "height_A": -1.77, "nearest_neighbours_A": {"S": [2.22, 2.26, 2.27], "Zr": [2.79, 2.83, 2.91]}}]}, {"minimum_eV": -0.01, "height_A": -1.77, "nearest_neighbours_A": {"S": [2.22, 2.26, 2.27], "Zr": [2.79, 2.83, 2.91]}}, {"hop": "climbed", "top_eV": 0.82, "images_height_A": [-1.77, -1.61, -1.49, -1.67, -1.86, -1.78, -1.68], "images_eV": [-0.01, 0.12, 0.31, 0.82, 0.68, 0.5, 0.0], "images_cell_moment_muB": [1.0, 1.0, 1.0, 3.0, 1.0, 3.0, 3.0]}, {"minimum_eV": 0.0, "height_A": -1.68, "nearest_neighbours_A": {"S": [2.32, 2.32], "Zr": [2.85, 2.85, 3.2]}}], "crosses_this_far_from_the_axis_A": 0.1}, "structures": {"about": "Cartesian positions in Å, from r²SCAN+rVV10, of the guest and of 24 of the sheet's atoms about its way.", "cell": [[14.714, 0.0, 0.0], [-7.357, 12.742, 0.0], [0.0, 0.0, 17.0]], "empty": ["Zr -1.08 1.88 0.00", "Zr -2.81 4.87 0.00", "S -0.90 3.76 1.49", "S -2.80 2.66 -1.49", "Zr 2.81 -4.87 0.00", "Zr 1.08 -1.88 0.00", "S 2.80 -2.66 1.49", "S 0.90 -3.76 -1.49", "Zr 3.03 1.75 -0.27", "S 4.54 0.57 1.35", "S 2.62 -0.50 -1.39", "Zr 0.93 4.80 -0.05", "S 2.76 3.65 1.35", "S 0.88 2.52 -1.39", "Zr 4.62 -1.59 -0.05", "S 4.75 2.74 -1.58", "S -4.75 -2.74 1.58", "Zr -4.62 1.59 0.05", "S -2.62 0.50 1.38", "S -4.54 -0.57 -1.35", "Zr -0.93 -4.80 0.05", "Zr -3.03 -1.75 0.27", "S -0.88 -2.52 1.39", "S -2.76 -3.65 -1.35"], "landing_from_above": ["Mn -0.52 -0.30 1.69", "Zr -1.01 1.87 -0.08", "Zr -2.82 4.84 -0.01", "S -0.88 3.72 1.46", "S -2.86 2.67 -1.49", "Zr 2.78 -4.86 -0.01", "Zr 1.12 -1.81 -0.08", "S 2.78 -2.62 1.46", "S 0.88 -3.81 -1.49", "Zr 2.96 1.71 -0.23", "S 4.52 0.55 1.36", "S 2.69 -0.51 -1.48", "Zr 0.93 4.82 -0.08", "S 2.73 3.64 1.36", "S 0.90 2.59 -1.48", "Zr 4.64 -1.60 -0.08", "S 4.71 2.72 -1.51", "S -4.73 -2.73 1.62", "Zr -4.58 1.59 0.05", "S -2.67 0.56 1.46", "S -4.53 -0.58 -1.35", "Zr -0.92 -4.76 0.05", "Zr -3.01 -1.74 0.30", "S -0.85 -2.59 1.46", "S -2.77 -3.64 -1.35"], "top_of_the_path": ["Mn -0.06 0.02 0.01", "Zr -1.04 2.35 -0.89", "Zr -2.84 4.96 -0.22", "S -0.86 3.75 1.05", "S -3.12 2.94 -1.99", "Zr 2.80 -4.93 0.27", "Zr 0.95 -2.32 0.88", "S 3.06 -2.87 1.98", "S 0.86 -3.76 -1.04", "Zr 2.86 1.85 -0.33", "S 4.45 0.68 1.35", "S 2.00 -0.55 -0.69", "Zr 0.96 4.98 -0.31", "S 2.61 3.68 1.25", "S 1.12 2.87 -1.93", "Zr 4.62 -1.67 0.34", "S 4.73 2.70 -1.58", "S -4.67 -2.68 1.56", "Zr -4.55 1.64 -0.32", "S -2.13 0.63 0.68", "S -4.45 -0.71 -1.40", "Zr -0.94 -5.02 0.34", "Zr -2.77 -1.83 0.29", "S -1.16 -2.96 1.96", "S -2.61 -3.71 -1.26"]}, "run_times": ["relaxation with r²SCAN+rVV10 in our DFT code (3 atoms): 7 s on 8 vCPUs (AMD EPYC).", "starting structures, relaxed by the learned potential PET-MAD-S 1.6 (46 atoms): 48 s on 4 vCPUs (AMD EPYC).", "r²SCAN+rVV10 relaxations in our DFT code, with searches for lower electronic states, 26 runs (46 to 47 atoms): 105 to 794 s each on 16 vCPUs (AMD EPYC, AMD EPYC 9R45, Intel Xeon).", "a search for resting places and paths, by the learned potential PET-MAD-S 1.6 (47 atoms): 493 s on 8 vCPUs (Intel Xeon).", "r²SCAN+rVV10 climbing elastic band in our DFT code, with a search for lower electronic states at its top, 3 runs (47 atoms): 824 to 1,001 s each on 16 vCPUs (AMD EPYC).", "single points in our DFT code, with searches for lower electronic states, by r²SCAN+rVV10, rev-vdW-DF2, RPBE, 5 runs (1 to 47 atoms): 38 to 1,459 s each on 16 vCPUs (AMD EPYC, AMD EPYC 9755, Intel Xeon).", "HSE06+rVV10 single point in our DFT code, started from r²SCAN+rVV10's, with searches for lower electronic states, 2 runs (47 atoms): 816 to 1,470 s each on 16 vCPUs (Intel Xeon).", "single points in our DFT code, with searches for lower electronic states, by r²SCAN+rVV10 (46 atoms): 370 s on 16 vCPUs (Intel Xeon).", "HSE06+rVV10 single point in our DFT code, started from r²SCAN+rVV10's, with searches for lower electronic states, 2 runs (1 to 46 atoms): 14 to 44 s each on one H200.", "r²SCAN+rVV10 relaxation of the solid metal in our DFT code (2 atoms): 13 s on 8 vCPUs (AMD EPYC)."]}